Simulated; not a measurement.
{"title": "Selective deposition: binding and first reactions of Ru(PhEt)(Et-chd) [(1-ethyl-1,4-cyclohexadiene)(ethylbenzene)ruthenium] on wurtzite CoO(0001) with 5.7 bridging OH per nm² (a model of cobalt's native oxide)", "notation": "A star marks what is bound to the surface. ·H marks a molecule or ligand that has taken up a hydrogen. PhEt is ethylbenzene and Et-chd is 1-ethyl-1,4-cyclohexadiene.", "series": [{"series": "Selective deposition: Ru(PhEt)(Et-chd) [(1-ethyl-1,4-cyclohexadiene)(ethylbenzene)ruthenium] on each surface", "what_changes": "the surface"}, {"series": "Selective deposition: each precursor on wurtzite CoO(0001) with 5.7 bridging OH per nm² (a model of cobalt's native oxide)", "what_changes": "the precursor"}], "method": {"slab": "The slab was cut from the bulk crystal, with 3 bilayers, an OH across each pair of top Co, and H on half of its back's O, so that every Co is Co(II) with four bonds. The whole slab was relaxed, and its lowest bilayer then held. An anneal with a learned potential moved half of the OH to other pairs, which r²SCAN+rVV10 found lower. Its moments are opposed, in the lowest collinear order that a search found, and its lattice is kept hexagonal. For this record DFT relaxed all but the 40 held atoms of the slab's 120 (Co₄₈H₁₆O₅₆), in a periodic cell of 12.74 by 12.74 Å at 120° (1.40 nm²) that is 32.5 Å high.", "dft": "Plane-wave PAW DFT in our DFT code, with a cutoff of 540 eV (around which the plane waves fade out), the Γ point alone, Gaussian smearing of 0.01 eV and a dipole correction. Each gas is one molecule in a box, at the same cutoff. Structures were converged on r²SCAN+rVV10's own forces, to 0.03 eV/Å unless a doubt says otherwise, by our optimiser, in which a learned potential only chooses the next point. Each energy is then a single point with a search for lower electronic states, magnetic ones included. That search keeps the slab's magnetic order. The values in HSE06-D3(BJ), optB88-vdW and rev-vdW-DF2 are such single points on r²SCAN+rVV10's structures, and not those methods' own minima or saddles. ωB97M-V was run only where r²SCAN+rVV10 gives the slab a gap of over 1.2 eV in all the states concerned.", "search_for_poses": "Poses of the whole molecule were proposed by the learned potential PET-MAD-S 1.6.0, the learned potential PET-OMat-S 1.0.0 and another learned potential, from 320 starts and by brief heating. DFT relaxed 7 of the lowest. The bound state is the lowest that stayed whole, of those and of the reactions' own starts, and a lower one may exist.", "search_for_reactions": "The sorts of reaction were chosen by rule, from the molecule's groups and the face's sites. Each was searched with the potential PET-MAD (PET-MAD-S 1.6, learned from r²SCAN without spin), with D3(BJ) added, from many docked starts at a few sites of each kind and from the lowest poses, by climbing from half-made bonds and by driving them. A second search with a learned potential proposed further paths. DFT followed the likeliest paths of the likeliest sorts, going by their tops and by how firmly their products are held. A product is its own path's, and a lower one may lie at another site. A saddle has a negative curvature in DFT, and was followed down on both sides. No barrier was searched for between the gas, the bound state and a path's own start. A lower path, or another reaction altogether, may exist.", "warnings": "The optimiser's points go through the program's interface for dynamics, which can warn of a trajectory's energy whenever the search jumps to an unrelated structure. A real change of electronic state at a given structure shows against its single point, and is then listed as a doubt.", "states": "All of these are r²SCAN+rVV10's, unless a key names another method. An atom's number is its place in the cell, and a bonded neighbour is any atom within about 1.3 times the sum of the covalent radii, which at a saddle can be a mere contact. Energies count from the surface before the step, with any arriving gas far away. An imaginary wavenumber is from DFT's curvature along a direction that the optimiser's model gave, so its size is a lower limit. Atoms' moments are Hirshfeld's. A slab's gap and edges are those of the whole thin slab at its k-points, surface states and underside included, so they aren't the material's own. Where a molecule has no bound empty level, its LUMO is a state of its box. The dipole is the whole cell's, and is positive where its positive end is on top. Lists of vibrations hold the other atoms still, and so can give a smaller imaginary one. Positions are those of the molecule and the atoms that hold it, with the vacuum along +z."}, "known_errors": ["This method's transition states missed our check against measurements: r²SCAN+rVV10 put 18 of 19, mostly of small molecules on silicon and metals, lower against the gas than experiments do, and was off by 0.38 eV on average (76% of their mean size, or 3.7 decades in a rate at 250 °C), and rev-vdW-DF2 by 0.30 eV (59%). A second check judged r²SCAN+rVV10's mean errors by pass marks that we fixed beforehand. Its measurements are mostly of small molecules, and its desorptions mostly of weakly bound ones, near 200 K. The 55 free-energy barriers to desorption from metals were 22% off, mostly too high, which passes, but is no better than guessing one value for all (rev-vdW-DF2 was 30% off, mostly too low, and misses). Without Au and Ag r²SCAN+rVV10's error is 32%, which would miss. The 31 on bare oxides and graphite were 18% off, which passes (rev-vdW-DF2 was 29% off, and misses). The 20 prefactors of desorption were 1.5 decades off, mostly too high, which only just passes, but is no better than guessing one value for all. The 16 free-energy barriers to a first reaction on metals were 26% off, mostly too low, which misses (rev-vdW-DF2 was 26% off, mostly too low, and misses). The 14 free-energy barriers to a layer's decomposition on metals were 51% off, mostly too high, which misses, and is no better than guessing one value for all (rev-vdW-DF2 was 50% off, and misses). The worst was four times too high, in a perfect layer that left its fragments no free site, and 3 more layers gave no value. The 10 chances that a precursor reacts at a collision were 4.2 decades off, too high in 8, which misses, and is no better than guessing one value for all (rev-vdW-DF2 was 4.0 decades off, too high in 8, and misses). About half of those references are our estimates from the dose that saturates a face, whereas the calculation is for its best site. The 12 chances that H₂ or CH₄ reacts at a collision with a metal were 1.6 decades off, too high in 12, which passes (rev-vdW-DF2 was 1.0 decades off, too high in 10, and passes). The 43 full layers' densities were 27% off, which misses. On metals the outcome was right for 42 of 43 molecules that react on heating, and 18 of 27 that leave whole, which misses. Another 5 of its slowest cases hadn't ended. No rate was checked for a precursor of Mo, Ru or Hf, on a native oxide, or for any precursor on a layer.", "In r²SCAN+rVV10, 39 bound states moved by 0.02 eV on average (1% of the binding), and by 0.2 eV at most. The tops of 34 fastest reactions moved by 0.11 eV (11% of the barrier): four were lower by 0.1 to 0.5 eV, and three were higher, the worst by 0.8 and 1.2 eV. Once a slower reaction's top fell by 0.5 eV, which made it the fastest. Both searches share their potentials and their rules for sites, so they can miss the same path.", "Four cases with cobalt's spin, three of them on its oxide, were repeated in VASP as r²SCAN+rVV10 single points. Of their 14 energies, 12 agree within 0.03 eV (by 1% of their mean size, on average). The other two are 0.4 and 1.1 eV higher in VASP (32% and 24%), which kept another spin in the first, and probably another electronic state in the second. Two repeats on the metal didn't finish.", "Outside the rates, energies are electronic ones, extrapolated to no smearing, with no zero-point, thermal or entropy terms and no spin–orbit coupling. They hold for this slab and coverage, and the slab's size wasn't varied for this case.", "The face is one ideal slab, without steps, defects or impurities other than any that its description names, and it carries one such molecule in each cell.", "These are calculated steps on ideal slabs, and no forecast of whether or where a film grows, even where the methods agree. A rule that we built on such steps called 22 of 50 published cases of selective deposition rightly (44%), where always saying “no selectivity” gets 25.", "On the cobalt oxide, rev-vdW-DF2 and optB88-vdW nearly close the slab's gap (to 0.1 and 0.2 eV, against 0.9 in r²SCAN+rVV10 and 2.6 in HSE06-D3(BJ)), so their values there deserve less trust. For two layers' loss by heat they put the products 0.4 to 1.1 eV (18 to 36%) below r²SCAN+rVV10's, where HSE06-D3(BJ) put them 0.3 eV above."], "doubts": ["A real native oxide is disordered, has the metal beneath it, and is closer to Co(OH)₂ and rock-salt CoO, whose Co has six bonds. Wurtzite stands in for those because a rock-salt slab had several orbital states within about 0.1 eV, between which repeated runs differed. No Hubbard U is applied to Co.", "Some of these results are doubtful; see the notes after them."], "binding": {"value": {"quantity": "adsorption energy, which is negative where it binds. With its sign turned it's the barrier to desorption, if none lies in the way of adsorption", "eV": {"r²SCAN+rVV10": -1.07, "HSE06-D3(BJ)": -1.04, "optB88-vdW": -1.16, "rev-vdW-DF2": -0.82}, "agreement": "The slab's 4 methods with dispersion agree on the sign, and span 0.34 eV, or 32% of r²SCAN+rVV10's value."}, "relaxed_poses_above_the_lowest_in_r²SCAN+rVV10_eV": "0.00, 0.02, 0.06, 0.10, 0.22, 0.25, 0.30. These are the relaxations' own energies, before any search for a lower magnetic state.", "held_by": "no bond or hydrogen bond, going by distances", "shortest_distances_Å": {"its Ru to the face's H": 2.71}, "its_most_stretched_bond": "Ru–C, by 5%", "states": {"the surface alone": {"bonded_neighbours_Å": {"Co93": "O77 1.97, O78 1.98, O113 1.99, O73 2.00", "H114": "O113 0.96"}, "bader_charges_e": {"Co93": 1.28, "H114": 0.57}, "moments_muB": {"cell": 0.0, "Co88": 2.56, "Co85": -2.56, "Co86": 2.56, "Co87": -2.56}, "gap_eV": {"r²SCAN+rVV10": 0.94, "HSE06-D3(BJ)": 2.61}, "band_edges_from_the_vacuum_eV": {"r²SCAN+rVV10": {"highest_filled": -4.19, "lowest_empty": -3.25}, "HSE06-D3(BJ)": {"highest_filled": -5.26, "lowest_empty": -2.65}}, "dipole_e_Å": -0.71}, "the free molecule": {"bonded_neighbours_Å": {"Ru121": "10 C at 2.15 to 2.27", "H153": "C143 1.09"}, "bader_charges_e": {"Ru121": 0.64, "H153": 0.0}, "homo_lumo_gap_eV": {"r²SCAN+rVV10": 3.07, "HSE06-D3(BJ)": 3.81}}, "the bound molecule": {"bonded_neighbours_Å": {"Co93": "O77 1.95, O78 1.97, O73 1.99, O113 2.03", "H114": "O113 0.97", "Ru121": "10 C at 2.14 to 2.33", "H153": "C143 1.09"}, "bader_charges_e": {"Co93": 1.28, "H114": 0.58, "Ru121": 0.59, "H153": 0.0, "sum over the atoms from the gas": 0.01}, "moments_muB": {"cell": 0.0, "Co94": -2.61, "Co93": 2.56, "Co88": 2.56, "Co85": -2.56}, "gap_eV": {"r²SCAN+rVV10": 0.91, "HSE06-D3(BJ)": 2.51}, "dipole_e_Å": -0.31}}, "vibrations": {"method": "r²SCAN+rVV10, harmonic, with imaginary wavenumbers written as negative", "moving_atoms": "C16H22Ru", "zero_point_energy_less_the_reactants_eV": 0.02, "wavenumbers_per_cm": [3186, 3173, 3151, 3138, 3135, 3117, 3100, 3099, 3095, 3088, 3087, 3078, 3048, 3047, 3030, 3026, 3015, 3008, 3004, 2986, 2922, 2904, 1542, 1514, 1502, 1501, 1496, 1488, 1485, 1484, 1473, 1468, 1464, 1460, 1436, 1432, 1395, 1392, 1387, 1357, 1335, 1334, 1322, 1320, 1296, 1270, 1256, 1247, 1213, 1208, 1169, 1163, 1153, 1145, 1108, 1090, 1080, 1075, 1071, 1047, 1036, 1016, 1009, 1005, 980, 973, 969, 954, 950, 934, 928, 909, 903, 897, 873, 819, 806, 802, 797, 783, 773, 700, 677, 627, 617, 579, 566, 531, 497, 468, 418, 400, 396, 392, 373, 353, 334, 299, 276, 270, 258, 246, 220, 204, 177, 152, 130, 110, 99, 83, 72, 55, 48, 42, 26, 23, 14]}, "positions_Å": "O73 8.03 0.70 12.04; O77 11.11 1.06 12.38; O78 9.53 3.87 12.32; Co93 9.41 1.95 12.74; O113 7.91 2.55 13.97; H114 8.04 2.37 14.91; Ru121 8.71 1.40 17.35; C122 6.33 -2.74 17.04; C123 7.48 -1.85 16.57; C124 7.31 -0.44 17.07; C125 6.86 0.59 16.22; C126 6.61 1.90 16.73; C127 6.70 2.15 18.12; C128 7.19 1.15 18.97; C129 7.55 -0.12 18.43; H130 6.33 -2.85 18.12; H131 5.37 -2.31 16.76; H132 6.40 -3.73 16.59; H133 7.53 -1.84 15.48; H134 8.43 -2.25 16.92; H135 6.70 0.39 15.16; H136 6.28 2.69 16.06; H137 6.46 3.13 18.51; H138 7.32 1.34 20.03; H139 7.96 -0.88 19.08; C140 10.09 5.73 17.12; C141 9.13 4.55 17.30; C142 9.86 3.24 17.35; C143 10.17 2.54 16.16; C144 11.27 1.51 16.22; C145 10.74 0.67 17.36; C146 10.47 1.37 18.56; C147 10.70 2.87 18.56; H148 9.55 6.68 17.11; H149 10.82 5.77 17.93; H150 10.63 5.65 16.18; H151 8.40 4.54 16.48; H152 8.56 4.69 18.23; H153 9.89 2.98 15.20; H154 12.28 1.93 16.39; H155 11.32 0.93 15.29; H156 10.89 -0.41 17.37; H157 10.38 0.84 19.50; H158 10.28 3.32 19.46; H159 11.76 3.18 18.49"}, "reactions": [{"sort": "loss of its Et-chd to the gas", "equation": "Ru(PhEt)(Et-chd) → Ru(PhEt)* + Et-chd", "reacting_bonds": {"where_the_path's_search_began": "at an OH bonded to two Co", "bonds_to_form": ["Ru121–O111"], "bonds_to_break": ["Ru121–C142", "Ru121–C143", "Ru121–C145", "Ru121–C146"]}, "outcome": "Two saddles were found on the path. The product has a lower form, which a learned potential found and DFT relaxed, and the way to it wasn't calculated.", "values": [{"quantity": "barrier, from the bound molecule to the highest saddle", "eV": {"r²SCAN+rVV10": 1.31, "HSE06-D3(BJ)": 1.44, "optB88-vdW": 1.04, "rev-vdW-DF2": 1.14}, "agreement": "The slab's 4 methods with dispersion span 0.40 eV, or 31% of r²SCAN+rVV10's value."}, {"quantity": "energy of the highest saddle, from the reactants apart", "eV": {"r²SCAN+rVV10": 0.24, "HSE06-D3(BJ)": 0.41, "optB88-vdW": -0.12, "rev-vdW-DF2": 0.32}, "agreement": "The slab's 4 methods with dispersion disagree on the sign, and span 0.53 eV, or 221% of r²SCAN+rVV10's value."}, {"quantity": "reaction energy with all the products on the surface, from the reactants apart", "eV": {"r²SCAN+rVV10": -0.49, "HSE06-D3(BJ)": -0.01, "optB88-vdW": -1.25, "rev-vdW-DF2": -0.76}, "agreement": "The slab's 4 methods with dispersion agree on the sign, and span 1.24 eV, or 253% of r²SCAN+rVV10's value."}, {"quantity": "reaction energy with the by-product in the gas, from the reactants apart", "eV": {"r²SCAN+rVV10": 0.29, "HSE06-D3(BJ)": 0.78, "optB88-vdW": -0.38, "rev-vdW-DF2": -0.15}, "agreement": "The slab's 4 methods with dispersion disagree on the sign, and span 1.16 eV, or 400% of r²SCAN+rVV10's value."}, {"quantity": "the same, with the product in its settled form", "eV": {"r²SCAN+rVV10": 0.1, "HSE06-D3(BJ)": 0.46, "optB88-vdW": -0.3, "rev-vdW-DF2": -0.07}, "agreement": "The slab's 4 methods with dispersion disagree on the sign, and span 0.76 eV, about a value near zero."}, {"quantity": "desorption energy of the by-product, which includes the surface's relaxation afterwards, with no barrier searched for", "eV": {"r²SCAN+rVV10": 0.78, "HSE06-D3(BJ)": 0.79, "optB88-vdW": 0.87, "rev-vdW-DF2": 0.61}, "agreement": "The slab's 4 methods with dispersion agree on the sign, and span 0.26 eV, or 33% of r²SCAN+rVV10's value."}], "notes": ["Where two minima follow each other on the path, the saddle between them wasn't located. They can differ in conformation or in bonding."], "states": [{"state": "the path's start", "is": "a minimum", "energy_eV": -1.0, "lengths_Å": {"Ru121–O111": 4.19, "Ru121–C142": 2.19, "Ru121–C143": 2.15, "Ru121–C145": 2.14, "Ru121–C146": 2.17}, "bonded_neighbours_Å": {"O111": "H112 0.96, Co85 1.98, Co84 1.98", "Ru121": "10 C at 2.14 to 2.36", "C142": "C143 1.42, C141 1.50, C147 1.52, Ru121 2.19", "C143": "H153 1.09, C142 1.42, C144 1.52, Ru121 2.15", "C145": "H156 1.09, C146 1.42, C144 1.51, Ru121 2.14", "C146": "H157 1.09, C145 1.42, C147 1.51, Ru121 2.17"}, "bader_charges_e": {"O111": -1.23, "Ru121": 0.61, "C142": -0.1, "C143": -0.12, "C145": -0.12, "C146": -0.14, "sum over the atoms from the gas": 0.0}, "moments_muB": {"cell": 0.0, "Co85": -2.56, "Co88": 2.56, "Co93": 2.56, "Co87": -2.55}, "gap_eV": {"r²SCAN+rVV10": 0.94, "HSE06-D3(BJ)": 2.15}, "dipole_e_Å": -0.47}, {"state": "saddle 1", "is": "a saddle", "energy_eV": -0.05, "lengths_Å": {"Ru121–O111": 3.04, "Ru121–C142": 2.11, "Ru121–C143": 2.08, "Ru121–C145": 3.13, "Ru121–C146": 3.11}, "angles_deg": {"C142–Ru121–O111": 113, "C143–Ru121–O111": 112, "C145–Ru121–O111": 61, "C146–Ru121–O111": 61}, "imaginary_wavenumber_per_cm": 45, "bonded_neighbours_Å": {"O111": "H112 0.97, Co85 1.98, Co84 1.98", "Ru121": "8 C at 2.08 to 2.35", "C142": "C143 1.44, C141 1.51, C147 1.52, Ru121 2.11", "C143": "H153 1.09, C142 1.44, C144 1.52, Ru121 2.08", "C145": "H156 1.09, C146 1.34, C144 1.50", "C146": "H157 1.09, C145 1.34, C147 1.50"}, "bader_charges_e": {"O111": -1.24, "Ru121": 0.62, "C142": -0.11, "C143": -0.13, "C145": -0.05, "C146": -0.06}, "moments_muB": {"cell": 0.0, "Co88": 2.56, "Co85": -2.56, "Co93": 2.55, "Co94": -2.55}, "gap_eV": {"r²SCAN+rVV10": 0.95, "HSE06-D3(BJ)": 1.98}, "dipole_e_Å": -0.56}, {"state": "intermediate 1", "is": "a minimum", "energy_eV": -0.6, "lengths_Å": {"Ru121–O111": 2.23, "Ru121–C142": 2.13, "Ru121–C143": 2.09, "Ru121–C145": 3.8, "Ru121–C146": 3.8}}, {"state": "intermediate 2", "is": "a minimum", "energy_eV": -0.66, "lengths_Å": {"Ru121–O111": 2.17, "Ru121–C142": 2.16, "Ru121–C143": 2.1, "Ru121–C145": 4.26, "Ru121–C146": 4.28}}, {"state": "saddle 2", "is": "a saddle", "energy_eV": 0.24, "lengths_Å": {"Ru121–O111": 2.07, "Ru121–C142": 3.28, "Ru121–C143": 2.99, "Ru121–C145": 4.63, "Ru121–C146": 4.8}, "angles_deg": {"C142–Ru121–O111": 79, "C143–Ru121–O111": 80, "C145–Ru121–O111": 52, "C146–Ru121–O111": 51}, "imaginary_wavenumber_per_cm": 29, "bonded_neighbours_Å": {"O111": "H112 0.98, Co84 1.97, Ru121 2.07", "Ru121": "O111 2.07, C126 2.11, C125 2.12, C129 2.18, C124 2.19, C127 2.41, C128 2.45, Co85 2.64", "C142": "C143 1.34, C141 1.50, C147 1.50", "C143": "H153 1.08, C142 1.34, C144 1.50", "C145": "H156 1.09, C146 1.33, C144 1.50", "C146": "H157 1.09, C145 1.33, C147 1.50"}, "bader_charges_e": {"O111": -1.22, "Ru121": 0.54, "C142": -0.04, "C143": -0.06, "C145": -0.04, "C146": -0.06}, "moments_muB": {"cell": 0.0, "Co93": 2.55, "Co94": -2.55, "Co96": -2.55, "Co88": 2.55}, "gap_eV": {"r²SCAN+rVV10": 0.77, "HSE06-D3(BJ)": 1.62}, "dipole_e_Å": -0.31, "other_bonds_since_the_reactants": "Co85–Ru121 formed, and Co85–O111 parted"}, {"state": "the path's end", "is": "a minimum", "energy_eV": -0.49, "lengths_Å": {"Ru121–O111": 2.06, "Ru121–C142": 5.18, "Ru121–C143": 5.25, "Ru121–C145": 4.79, "Ru121–C146": 4.71}, "bonded_neighbours_Å": {"O111": "H112 0.96, Co84 1.93, Ru121 2.06", "Ru121": "O111 2.06, C126 2.18, C127 2.18, C125 2.19, C128 2.21, C129 2.27, C124 2.27, Co85 2.55, Co88 2.73", "C142": "C143 1.34, C141 1.50, C147 1.50", "C143": "H153 1.09, C142 1.34, C144 1.50", "C145": "H156 1.09, C146 1.33, C144 1.50", "C146": "H157 1.09, C145 1.33, C147 1.49"}, "bader_charges_e": {"O111": -1.19, "Ru121": 0.56, "C142": -0.03, "C143": -0.05, "C145": -0.04, "C146": -0.04}, "moments_muB": {"cell": 0.0, "Co87": -2.56, "Co86": 2.55, "Co94": -2.55, "Co95": 2.54}, "gap_eV": {"r²SCAN+rVV10": 0.79, "HSE06-D3(BJ)": 1.84}, "dipole_e_Å": -0.31, "other_bonds_since_the_reactants": "Co85–Ru121 and Co88–Ru121 formed, and Co85–O111 parted"}, {"state": "the surface after the step", "is": "a minimum", "lengths_Å": {"Ru121–O111": 2.1}, "bonded_neighbours_Å": {"O111": "H112 0.97, Co84 1.94, Ru121 2.10", "Ru121": "O111 2.10, C126 2.17, C127 2.19, C128 2.20, C125 2.21, C129 2.26, C124 2.29, Co85 2.53, Co88 2.68"}, "bader_charges_e": {"O111": -1.18, "Ru121": 0.55}, "moments_muB": {"cell": 0.0, "Co87": -2.56, "Co96": -2.55, "Co94": -2.55, "Co93": 2.55}, "gap_eV": {"r²SCAN+rVV10": 0.8, "HSE06-D3(BJ)": 2.05}, "band_edges_from_the_vacuum_eV": {"r²SCAN+rVV10": {"highest_filled": -3.83, "lowest_empty": -3.03}, "HSE06-D3(BJ)": {"highest_filled": -4.56, "lowest_empty": -2.52}}, "dipole_e_Å": -0.44, "other_bonds_since_the_reactants": "Co85–Ru121 and Co88–Ru121 formed, and Co85–O111 parted"}, {"state": "the leaving gas", "is": "a molecule of C₈H₁₂", "bonded_neighbours_Å": {"C142": "C143 1.33, C141 1.50, C147 1.50", "C143": "H153 1.09, C142 1.33, C144 1.50", "C145": "H156 1.09, C146 1.33, C144 1.49", "C146": "H157 1.09, C145 1.33, C147 1.49"}, "bader_charges_e": {"C142": -0.03, "C143": -0.04, "C145": -0.03, "C146": -0.03}, "homo_lumo_gap_eV": {"r²SCAN+rVV10": 5.22, "HSE06-D3(BJ)": 5.6}}, {"state": "the settled product", "bonded_neighbours_Å": {"O111": "H112 0.96, Co84 1.98, Ru121 2.11", "Ru121": "O111 2.11, C126 2.19, C125 2.19, C127 2.22, C129 2.24, C128 2.24, C124 2.24, Co85 2.52"}, "bader_charges_e": {"O111": -1.18, "Ru121": 0.49}, "moments_muB": {"cell": 2.0, "Co88": 2.58, "Co81": 2.57, "Co87": -2.56, "Co96": -2.55}, "gap_eV": {"r²SCAN+rVV10": 0.88, "HSE06-D3(BJ)": 2.28}, "dipole_e_Å": -0.31}], "vibrations_at_its_top": {"method": "r²SCAN+rVV10, harmonic, with imaginary wavenumbers written as negative", "moving_atoms": "C16H23ORu", "zero_point_energy_less_the_reactants_eV": 0.01, "wavenumbers_per_cm": [3453, 3174, 3167, 3161, 3153, 3152, 3130, 3118, 3105, 3103, 3097, 3092, 3083, 3063, 3041, 3020, 3018, 3017, 3015, 3009, 2981, 2979, 2874, 1706, 1654, 1551, 1513, 1502, 1495, 1493, 1490, 1477, 1457, 1443, 1438, 1424, 1422, 1401, 1394, 1391, 1390, 1377, 1347, 1344, 1330, 1315, 1300, 1280, 1266, 1203, 1194, 1189, 1178, 1172, 1158, 1133, 1114, 1110, 1092, 1089, 1066, 1057, 1041, 1016, 1013, 1004, 989, 980, 967, 957, 941, 933, 913, 901, 893, 880, 875, 845, 805, 801, 787, 771, 761, 748, 692, 621, 595, 584, 542, 523, 512, 486, 469, 439, 422, 404, 381, 377, 350, 322, 311, 277, 247, 245, 213, 197, 176, 155, 142, 120, 107, 105, 97, 93, 82, 81, 78, 71, 52, 46, 42, 35, -64]}, "positions_Å": {"saddle 2": "Co84 1.51 -0.78 12.91; O111 2.29 -0.55 14.71; H112 2.89 -1.31 14.84; Ru121 3.08 1.10 15.68; C122 2.57 4.95 16.70; C123 3.85 4.36 16.14; C124 4.10 2.90 16.39; C125 4.92 2.14 15.52; C126 5.15 0.75 15.79; C127 4.82 0.18 17.06; C128 4.04 0.92 17.93; C129 3.56 2.20 17.50; H130 1.69 4.42 16.32; H131 2.54 4.92 17.80; H132 2.48 6.00 16.41; H133 4.71 4.92 16.52; H134 3.87 4.53 15.05; H135 5.37 2.62 14.66; H136 5.74 0.18 15.08; H137 5.13 -0.83 17.30; H138 3.71 0.49 18.87; H139 2.83 2.71 18.13; C140 -1.61 2.68 17.87; C141 -0.30 2.50 17.10; C142 0.01 1.05 16.86; C143 0.90 0.37 17.60; C144 1.00 -1.13 17.59; C145 -0.28 -1.76 17.11; C146 -1.14 -1.09 16.35; C147 -0.86 0.31 15.89; H148 -1.83 3.74 18.02; H149 -2.46 2.24 17.33; H150 -1.56 2.20 18.85; H151 0.52 2.96 17.67; H152 -0.35 3.03 16.15; H153 1.44 0.89 18.38; H154 1.23 -1.49 18.60; H155 1.83 -1.46 16.96; H156 -0.49 -2.78 17.42; H157 -2.09 -1.51 16.05; H158 -0.36 0.29 14.91; H159 -1.79 0.87 15.72", "the surface after the step": "Co84 1.49 -0.84 12.86; O111 1.94 -0.74 14.74; H112 2.40 -1.57 14.96; Ru121 3.54 0.58 15.03; C122 2.28 4.45 16.83; C123 3.50 3.94 16.08; C124 3.84 2.49 16.27; C125 5.08 2.01 15.73; C126 5.51 0.68 15.95; C127 4.71 -0.21 16.72; C128 3.46 0.25 17.20; C129 3.03 1.59 16.99; H130 1.36 3.95 16.51; H131 2.39 4.32 17.91; H132 2.15 5.52 16.64; H133 4.38 4.52 16.39; H134 3.40 4.15 15.01; H135 5.69 2.71 15.17; H136 6.46 0.36 15.53; H137 5.01 -1.24 16.86; H138 2.79 -0.45 17.69; H139 2.07 1.90 17.37"}}, {"sort": "scission of one of its C–H bonds", "equation": "Ru(PhEt)(Et-chd) → C₁₆H₂₁Ru* + H*, by C–H scission, and then H₂O leaves to the gas, taking the face's OH with it", "reacting_bonds": {"where_the_path's_search_began": "at a C bonded to two C, one H and one Ru, with the molecule's H brought to an OH bonded to two Co, and its C to a Co atom bonded to four O, across the bond between those", "bonds_to_form": ["H135–O113", "C125–Co93"], "bonds_to_break": ["C125–H135"], "bonds_free_to_break_or_stay": ["O113–Co93"]}, "outcome": "One saddle was found on the path. Another proposed path has a saddle 0.56 eV lower in r²SCAN+rVV10, but was passed over, as its product was poorer or its other stages higher or not found. The by-product was then taken away and the rest relaxed by DFT, with no saddle for its leaving searched for.", "doubts": ["Some of these results are doubtful; see the notes after them."], "values": [{"quantity": "barrier, from the bound molecule to the highest saddle", "eV": {"r²SCAN+rVV10": 1.29, "HSE06-D3(BJ)": 1.34, "optB88-vdW": 1.37, "rev-vdW-DF2": 1.24}, "agreement": "The slab's 4 methods with dispersion span 0.13 eV, or 10% of r²SCAN+rVV10's value."}, {"quantity": "energy of the highest saddle, from the reactants apart", "eV": {"r²SCAN+rVV10": 0.22, "HSE06-D3(BJ)": 0.31, "optB88-vdW": 0.21, "rev-vdW-DF2": 0.42}, "agreement": "The slab's 4 methods with dispersion agree on the sign, and span 0.21 eV, or 95% of r²SCAN+rVV10's value."}, {"quantity": "reaction energy with all the products on the surface, from the reactants apart", "eV": {"r²SCAN+rVV10": -0.38, "HSE06-D3(BJ)": -0.34, "optB88-vdW": -0.46, "rev-vdW-DF2": -0.24}, "agreement": "The slab's 4 methods with dispersion agree on the sign, and span 0.22 eV, or 58% of r²SCAN+rVV10's value."}, {"quantity": "reaction energy with the by-product in the gas, from the reactants apart", "eV": {"r²SCAN+rVV10": 0.79, "HSE06-D3(BJ)": 0.87, "optB88-vdW": 0.47, "rev-vdW-DF2": 0.62}, "agreement": "The slab's 4 methods with dispersion agree on the sign, and span 0.40 eV, or 51% of r²SCAN+rVV10's value."}, {"quantity": "desorption energy of the by-product, which includes the surface's relaxation afterwards, with no barrier searched for", "eV": {"r²SCAN+rVV10": 1.17, "HSE06-D3(BJ)": 1.21, "optB88-vdW": 0.93, "rev-vdW-DF2": 0.87}, "agreement": "The slab's 4 methods with dispersion agree on the sign, and span 0.34 eV, or 29% of r²SCAN+rVV10's value."}], "states": [{"state": "the saddle", "is": "a saddle", "energy_eV": 0.22, "lengths_Å": {"H135–O113": 1.25, "C125–Co93": 2.2, "C125–H135": 1.46, "O113–Co93": 2.72}, "angles_deg": {"C125–H135–O113": 172, "Co93–O113–H135": 45, "H135–C125–Co93": 64, "O113–Co93–C125": 66}, "imaginary_wavenumber_per_cm": 1236, "bonded_neighbours_Å": {"Co93": "O78 1.97, O77 1.97, O73 2.00, C125 2.20", "O113": "H114 0.97, H135 1.25, Co89 1.98", "C125": "C126 1.45, C124 1.46, Co93 2.20, Ru121 2.23", "H135": "O113 1.25"}, "bader_charges_e": {"Co93": 1.23, "O113": -1.22, "C125": -0.47, "H135": 0.45, "sum over the atoms from the gas": -0.01}, "moments_muB": {"cell": 0.0, "Co88": 2.56, "Co87": -2.56, "Co85": -2.56, "Co95": 2.55}, "gap_eV": {"r²SCAN+rVV10": 0.95, "HSE06-D3(BJ)": 1.99}, "dipole_e_Å": -0.73}, {"state": "the path's end", "is": "a minimum", "energy_eV": -0.38, "lengths_Å": {"H135–O113": 0.97, "C125–Co93": 2.04, "C125–H135": 3.08, "O113–Co93": 3.58}, "bonded_neighbours_Å": {"Co93": "O77 2.00, O78 2.01, O73 2.04, C125 2.04", "O113": "H135 0.97, H114 1.01, Co89 2.06", "C125": "C124 1.43, C126 1.44, Co93 2.04, Ru121 2.33", "H135": "O113 0.97"}, "bader_charges_e": {"Co93": 1.16, "O113": -1.25, "C125": -0.36, "H135": 0.6, "sum over the atoms from the gas": 0.04}, "moments_muB": {"cell": 0.0, "Co87": -2.56, "Co85": -2.56, "Co88": 2.56, "Co86": 2.55}, "gap_eV": {"r²SCAN+rVV10": 0.92, "HSE06-D3(BJ)": 1.95}, "dipole_e_Å": -0.68}, {"state": "the product without its by-product", "bonded_neighbours_Å": {"Co93": "O78 1.98, O77 2.01, O73 2.05, C125 2.03", "C125": "C126 1.42, C124 1.45, Co93 2.03, Ru121 2.30"}, "bader_charges_e": {"Co93": 1.16, "C125": -0.35}, "moments_muB": {"cell": 0.0, "Co85": -2.58, "Co87": -2.56, "Co86": 2.56, "Co94": -2.55}, "gap_eV": {"r²SCAN+rVV10": 0.78, "HSE06-D3(BJ)": 1.75}, "dipole_e_Å": -0.76}], "notes_on_the_results": {"doubts": ["Its by-product was taken away and the rest relaxed. A short scan of any bond that held it met nothing harder than the reaction itself, but no saddle was searched for, so the rate is an upper limit."]}}, {"sort": "addition of the face's O–H to its Et-chd ligand and its Ru", "equation": "O–H* + Ru(PhEt)(Et-chd) → O–Ru(PhEt)(Et-chd·H)*", "reacting_bonds": {"where_the_path's_search_began": "at an OH bonded to two Co, with that group's own hydrogen", "bonds_to_form": ["H114–C143", "Ru121–O113"], "bonds_to_break": ["O113–H114"], "bonds_free_to_break_or_stay": ["Ru121–C143"]}, "outcome": "One saddle was found on the path.", "doubts": ["Some of these results are doubtful; see the notes after them."], "values": [{"quantity": "barrier, from the bound molecule to the highest saddle", "eV": {"r²SCAN+rVV10": 1.45, "HSE06-D3(BJ)": 1.85, "optB88-vdW": 1.17, "rev-vdW-DF2": 1.19}, "agreement": "The slab's 4 methods with dispersion span 0.68 eV, or 47% of r²SCAN+rVV10's value."}, {"quantity": "energy of the highest saddle, from the reactants apart", "eV": {"r²SCAN+rVV10": 0.38, "HSE06-D3(BJ)": 0.82, "optB88-vdW": 0.01, "rev-vdW-DF2": 0.37}, "agreement": "The slab's 4 methods with dispersion agree on the sign, and span 0.81 eV, or 213% of r²SCAN+rVV10's value."}, {"quantity": "reaction energy with all the products on the surface, from the reactants apart", "eV": {"r²SCAN+rVV10": -0.59, "HSE06-D3(BJ)": -0.18, "optB88-vdW": -0.74, "rev-vdW-DF2": -0.29}, "agreement": "The slab's 4 methods with dispersion agree on the sign, and span 0.56 eV, or 95% of r²SCAN+rVV10's value."}], "states": [{"state": "the saddle", "is": "a saddle", "energy_eV": 0.38, "lengths_Å": {"H114–C143": 1.13, "Ru121–O113": 3.04, "O113–H114": 1.9, "Ru121–C143": 2.47}, "angles_deg": {"O113–H114–C143": 176, "Ru121–C143–H114": 65, "H114–O113–Ru121": 47, "C143–Ru121–O113": 66}, "imaginary_wavenumber_per_cm": 216, "bonded_neighbours_Å": {"O113": "Co93 1.92, Co89 1.95, Co94 2.10", "H114": "C143 1.13", "Ru121": "10 C at 2.11 to 2.47", "C143": "H153 1.10, H114 1.13, C142 1.50, C144 1.53, Ru121 2.47"}, "bader_charges_e": {"O113": -1.19, "H114": 0.08, "Ru121": 0.77, "C143": -0.09, "sum over the atoms from the gas": 0.59}, "moments_muB": {"cell": 0.0, "Co94": -2.6, "Co95": 2.56, "Co88": 2.56, "Co85": -2.55}, "gap_eV": {"r²SCAN+rVV10": 0.38, "HSE06-D3(BJ)": 1.67}, "dipole_e_Å": 0.32, "other_bonds_since_the_reactants": "Co94–O113 formed"}, {"state": "the path's end", "is": "a minimum", "energy_eV": -0.59, "lengths_Å": {"H114–C143": 1.1, "Ru121–O113": 2.11, "O113–H114": 2.57, "Ru121–C143": 2.99}, "bonded_neighbours_Å": {"O113": "Co93 1.98, Co89 2.06, Co94 2.19, Ru121 2.11", "H114": "C143 1.10", "Ru121": "O113 2.11, 9 C at 2.16 to 2.48", "C143": "H153 1.10, H114 1.10, C142 1.51, C144 1.53"}, "bader_charges_e": {"O113": -1.18, "H114": -0.05, "Ru121": 0.9, "C143": 0.05, "sum over the atoms from the gas": 0.6}, "moments_muB": {"cell": 0.0, "Co94": -2.6, "Co95": 2.56, "Co88": 2.55, "Co86": 2.55}, "gap_eV": {"r²SCAN+rVV10": 0.9, "HSE06-D3(BJ)": 2.56}, "dipole_e_Å": -0.03, "other_bonds_since_the_reactants": "Co94–O113 formed"}], "notes_on_the_results": {"doubts": ["Another proposed path, which might be lower, came to nothing in DFT. It reacted in another way first.", "In the saddle the molecule comes within 2.7 Å of its periodic image, so the values are those of a crowded layer."]}}], "other_sorts_that_were_searched": [{"sort": "addition of the face's O–H to its PhEt ligand and its Ru", "equation": "O–H* + Ru(PhEt)(Et-chd) → O–Ru(Et-chd)(PhEt·H)*", "outcome": "In DFT its product fell back, with no barrier."}], "rates": {"about": "Rates are by transition-state theory, from each named method's energies on r²SCAN+rVV10's structures, with a value for each temperature. The spread is the range of the methods' logarithms. rev-vdW-DF2 and optB88-vdW are close kin, so their agreement shows little. Gases are ideal, with their translation, rigid rotation, symmetry number and spin. Calculated vibrations are r²SCAN+rVV10's harmonic ones, of the whole molecule and of the surface's light atoms that it engages. A small imaginary one counts as real, and any under 50 cm⁻¹ is raised to that. Estimated vibrations come from a rule of ours, which turns a gas's rigid motions into soft vibrations and is fitted to calculated ones, so their prefactors are only typical ones. On 919 calculated states, most of them outside that fit, it misses the free energy's thermal part by 12% on average (about 13-fold in a rate at 280 °C), and by far more with bulky ligands, so it's shifted to match a like calculated state where there is one. Every site is taken to cover 0.2 nm², to match the calculated one, to ignore its neighbours and to trap each molecule that strikes it while it's empty. Desorption follows from that by detailed balance. “At once” marks a constant over kT/h, about 10¹³ s⁻¹, where this theory fails and no spread is given. A reaction's rate is how fast an unreacted site is converted for good, if that were its only reaction. A product can fall back until its by-product leaves, or until a further step uses it up, which is assumed to take a second. Only the time that a site spends unreacted is counted, so a rate can exceed that step's. The rate includes the wait for a molecule, so it can't exceed the collisions, and methods that all reach that limit may still differ on the barrier. Tunnelling, other conformers and a weakly bound molecule's free gliding are left out, so the spread isn't the whole error. These are single steps on an ideal face, and not rates of growth.", "celsius": [150, 250, 350, 450], "gas_pressure_Pa": 10, "log10_collisions_with_a_site_per_second": [4.2, 4.1, 4.1, 4.0], "the_whole_molecule": {"vibrations": "calculated", "entropy_of_adsorption_J_per_mol_K_at_250_C_and_1_bar": -202, "desorption": {"log10_prefactor_per_second_at_250_C": 18.4, "arrhenius_activation_energy_eV_at_250_C": {"r²SCAN+rVV10": 0.96, "rev-vdW-DF2": 0.71, "optB88-vdW": 1.06, "HSE06-D3(BJ)": 0.93}, "log10_rate_constant_per_second": {"r²SCAN+rVV10": [6.9, 9.2, 10.6, 11.7], "rev-vdW-DF2": [9.9, 11.5, 12.6, "at once"], "optB88-vdW": [5.8, 8.2, 9.9, 11.0], "HSE06-D3(BJ)": [7.3, 9.5, 10.9, 11.9], "spread": [4.1, 3.3, 2.7, null]}}, "log10_share_of_sites_taken_if_it_did_not_react": {"r²SCAN+rVV10": [-2.8, -5.0, -6.5, -7.6], "rev-vdW-DF2": [-5.7, -7.4, -8.6, -9.3], "optB88-vdW": [-1.7, -4.1, -5.8, -7.0], "HSE06-D3(BJ)": [-3.2, -5.3, -6.8, -7.8], "spread": [4.0, 3.3, 2.8, 2.3]}}, "reactions": [{"equation": "Ru(PhEt)(Et-chd) → Ru(PhEt)* + Et-chd", "vibrations": "calculated", "over_its_transition_state_from_the_bound_molecule": {"log10_prefactor_per_second_at_250_C": 13.7, "arrhenius_activation_energy_eV_at_250_C": {"r²SCAN+rVV10": 1.33, "rev-vdW-DF2": 1.16, "optB88-vdW": 1.07, "HSE06-D3(BJ)": 1.47}, "log10_rate_constant_per_second": {"r²SCAN+rVV10": [-2.1, 0.9, 2.9, 4.4], "rev-vdW-DF2": [-0.1, 2.5, 4.3, 5.6], "optB88-vdW": [1.0, 3.4, 5.1, 6.3], "HSE06-D3(BJ)": [-3.8, -0.4, 1.8, 3.5], "spread": [4.8, 3.8, 3.3, 2.8]}}, "log10_reverse_rate_constant_per_second": {"r²SCAN+rVV10": [3.1, 4.7, 5.9, 6.7], "rev-vdW-DF2": [-1.1, 1.3, 3.0, 4.2], "optB88-vdW": [-1.7, 0.9, 2.6, 3.9], "HSE06-D3(BJ)": [6.8, 7.7, 8.4, 8.8], "spread": [8.5, 6.8, 5.8, 4.9]}, "desorption_of_its_by_product": {"log10_prefactor_per_second_at_250_C": 16.7, "arrhenius_activation_energy_eV_at_250_C": {"r²SCAN+rVV10": 0.68, "rev-vdW-DF2": 0.52, "optB88-vdW": 0.77, "HSE06-D3(BJ)": 0.7}, "log10_rate_constant_per_second": {"r²SCAN+rVV10": [8.5, 10.1, 11.2, 11.9], "rev-vdW-DF2": [10.5, 11.7, 12.5, 13.0], "optB88-vdW": [7.5, 9.3, 10.5, 11.3], "HSE06-D3(BJ)": [8.4, 10.0, 11.1, 11.8], "spread": [3.0, 2.4, 2.0, 1.7]}}, "log10_chance_that_a_colliding_molecule_reacts_before_it_leaves": {"r²SCAN+rVV10": [-9.1, -8.3, -7.7, -7.2], "rev-vdW-DF2": [-10.0, -9.0, -8.3, -7.8], "optB88-vdW": [-4.8, -4.8, -4.8, -4.7], "HSE06-D3(BJ)": [-11.1, -9.9, -9.0, -8.4], "spread": [6.3, 5.1, 4.2, 3.7]}, "log10_rate_per_site_per_second_if_it_were_the_only_reaction": {"r²SCAN+rVV10": [-4.9, -4.1, -3.2], "rev-vdW-DF2": [-5.8, -4.9, -4.2, -3.7], "optB88-vdW": [-0.6, -0.7, -0.7, -0.7], "HSE06-D3(BJ)": [-6.9, -5.8, -5.0, -4.4]}}, {"equation": "Ru(PhEt)(Et-chd) → C₁₆H₂₁Ru* + H*, by C–H scission, and then H₂O leaves to the gas, taking the face's OH with it", "vibrations": "calculated and estimated", "over_its_transition_state_from_the_bound_molecule": {"log10_prefactor_per_second_at_250_C": 13.7, "log10_rate_constant_per_second": {"r²SCAN+rVV10": [-1.3, 1.6, 3.5, 4.9], "rev-vdW-DF2": [-0.7, 2.0, 3.9, 5.3], "optB88-vdW": [-2.3, 0.8, 2.9, 4.4], "HSE06-D3(BJ)": [-1.9, 1.1, 3.1, 4.6], "spread": [1.6, 1.2, 1.0, 0.9]}}, "log10_rate_per_site_per_second_if_it_were_the_only_reaction": {"r²SCAN+rVV10": [-7.3, -5.6, -4.4], "rev-vdW-DF2": [-6.5, -5.4, -4.7, -4.1], "optB88-vdW": [-4.1, -3.4, -3.0, -2.6], "HSE06-D3(BJ)": [-8.1, -6.3, -5.0, -4.1]}}, {"equation": "O–H* + Ru(PhEt)(Et-chd) → O–Ru(PhEt)(Et-chd·H)*", "note": "By r²SCAN+rVV10 at 150 °C its product mostly falls back, so its rate rests on the assumed further step, and would be higher if that is quicker.", "vibrations": "calculated and estimated", "over_its_transition_state_from_the_bound_molecule": {"log10_prefactor_per_second_at_250_C": 13.7, "log10_rate_constant_per_second": {"r²SCAN+rVV10": [-3.8, -0.5, 1.8, 3.4], "rev-vdW-DF2": [-0.8, 2.0, 3.9, 5.2], "optB88-vdW": [-0.5, 2.2, 4.0, 5.4], "HSE06-D3(BJ)": [-8.6, -4.4, -1.5, 0.6], "spread": [8.1, 6.6, 5.5, 4.8]}}, "log10_rate_per_site_per_second_if_it_were_the_only_reaction": {"r²SCAN+rVV10": [-7.7, -8.9, -9.7, -10.2], "rev-vdW-DF2": [-11.2, -11.7, -12.1, -12.3], "optB88-vdW": [-5.9, -7.4, -8.4, -9.2], "HSE06-D3(BJ)": [-12.5, -12.7, -12.9, -13.0], "spread": [6.6, 5.3, 4.5, 3.8]}}]}, "notes_on_the_results": {"doubts": ["The bound molecule comes within 2.7 Å of its periodic image, so its energy includes that contact."]}, "run_times": ["placing of the adsorbate's starts, by geometry alone: 12 s on 4 vCPUs (Intel Xeon).", "relaxations with a learned potential, and not DFT, 2 runs (159 atoms): 2 to 54 s each on one shared H100.", "anneals by molecular dynamics, and relaxations with a learned potential, and not DFT, 4 runs (139 to 159 atoms): 37 to 77 s each on one shared H100.", "search for poses with the learned potential PET-MAD-S 1.6.0 and D3 (159 atoms): 2,213 s on 16 vCPUs (AMD EPYC).", "search for poses with the learned potential PET-OMat-S 1.0.0 and D3 (159 atoms): 1,082 s on 16 vCPUs (AMD EPYC).", "r²SCAN+rVV10 relaxation in our DFT code, with the learned potential PET-MAD choosing the steps (120 atoms): 470 s on 16 vCPUs (AMD EPYC).", "r²SCAN+rVV10 single point in our DFT code, with a search for lower electronic states, 30 runs (120 to 159 atoms): 254 to 1,746 s each on 16 vCPUs (AMD EPYC, Intel Xeon).", "r²SCAN+rVV10 relaxation of a molecule in our DFT code, with the learned potential PET-MAD choosing the steps (39 atoms): 83 s on 16 vCPUs (AMD EPYC).", "r²SCAN+rVV10 single point of a molecule in our DFT code, with a search for lower electronic states (39 atoms): 59 s on 16 vCPUs (AMD EPYC).", "r²SCAN+rVV10 relaxation in our DFT code, with the learned potential PET-MAD, given Zn for Co, choosing the steps, 7 runs (120 to 159 atoms): 37 to 121 s each on one H100.", "search for the step's paths with the learned potential PET-MAD and D3(BJ), 4 runs (159 atoms): 4,038 to 10,234 s each on 32 vCPUs (AMD EPYC).", "first guesses at the step's saddles with the learned potential PET-MAD and D3(BJ), 4 runs (159 atoms): 430 to 1,045 s each on 16 vCPUs (AMD EPYC, Intel Xeon).", "searches for saddles and their ends with a learned potential, and not DFT, 12 runs (159 atoms): 22 to 699 s each on one shared H100.", "turning groups about their bonds, with no energies, 4 runs: 3 to 5 s each on 4 vCPUs (Intel Xeon).", "checks of the proposed structures with the learned potential PET-MAD and D3(BJ), 4 runs (159 atoms): 237 to 404 s each on 8 vCPUs (Intel Xeon).", "r²SCAN+rVV10 search for saddles and their ends in our DFT code, with the learned potential PET-MAD, given Zn for Co, choosing the steps, 20 runs (159 atoms): 2,662 to 42,144 s each on 16 vCPUs (AMD EPYC, Intel Xeon).", "r²SCAN+rVV10 relaxation in our DFT code, with the learned potential PET-MAD, given Zn for Co, choosing the steps, 9 runs (120 to 159 atoms): 513 to 1,850 s each on 16 vCPUs (AMD EPYC, Intel Xeon).", "r²SCAN+rVV10 relaxation of a molecule in our DFT code, with the learned potential PET-MAD choosing the steps, 2 runs (3 to 20 atoms): 30 to 67 s each on 8 vCPUs (Intel Xeon).", "r²SCAN+rVV10 single point of a molecule in our DFT code, with a search for lower electronic states, 2 runs (3 to 20 atoms): 32 to 167 s each on 8 vCPUs (Intel Xeon).", "rev-vdW-DF2 single point in our DFT code, with a search for lower electronic states, 3 runs (120 to 156 atoms): 201 to 292 s each on 16 vCPUs (AMD EPYC).", "optB88-vdW single point in our DFT code, with a search for lower electronic states, 3 runs (120 to 156 atoms): 193 to 626 s each on 16 vCPUs (AMD EPYC, Intel Xeon).", "HSE06-D3(BJ) single point in our DFT code, with a search for lower electronic states, 2 runs (139 to 156 atoms): 1,807 to 4,766 s each on 16 vCPUs (AMD EPYC, Intel Xeon).", "rev-vdW-DF2 single point of a molecule in our DFT code, with a search for lower electronic states (39 atoms): 35 s on 16 vCPUs (AMD EPYC).", "optB88-vdW single point of a molecule in our DFT code, with a search for lower electronic states (39 atoms): 29 s on 16 vCPUs (AMD EPYC).", "HSE06-D3(BJ) single point of a molecule in our DFT code, with a search for lower electronic states (39 atoms): 11 s on one H200.", "rev-vdW-DF2 single point of a molecule in our DFT code, with a search for lower electronic states, 2 runs (3 to 20 atoms): 11 to 68 s each on 8 vCPUs (AMD EPYC, Intel Xeon).", "optB88-vdW single point of a molecule in our DFT code, with a search for lower electronic states, 2 runs (3 to 20 atoms): 12 to 65 s each on 8 vCPUs (AMD EPYC, Intel Xeon).", "HSE06-D3(BJ) single point of a molecule in our DFT code, with a search for lower electronic states (20 atoms): 25 s on 16 vCPUs (AMD EPYC).", "HSE06-D3(BJ) single point in our DFT code, with a search for lower electronic states (120 atoms): 42 s on one H200.", "rev-vdW-DF2 single points on 5 structures in our DFT code, with a search for lower electronic states (159 atoms): 976 s on 16 vCPUs (AMD EPYC).", "optB88-vdW single points on 5 structures in our DFT code, with a search for lower electronic states (159 atoms): 1,122 s on 16 vCPUs (AMD EPYC).", "HSE06-D3(BJ) single points on 5 structures in our DFT code, with a search for lower electronic states (159 atoms): 8,364 s on 16 vCPUs (AMD EPYC).", "rev-vdW-DF2 single points on 3 structures in our DFT code, with a search for lower electronic states, 2 runs (159 atoms): 506 to 697 s each on 16 vCPUs (AMD EPYC).", "optB88-vdW single points on 3 structures in our DFT code, with a search for lower electronic states, 2 runs (159 atoms): 421 to 1,017 s each on 16 vCPUs (AMD EPYC, Intel Xeon).", "HSE06-D3(BJ) single points on 3 structures in our DFT code, with a search for lower electronic states, 2 runs (159 atoms): 17,884 to 18,125 s each on 16 vCPUs (Intel Xeon).", "r²SCAN+rVV10 force constants by finite differences in our DFT code, 42 runs (39 to 159 atoms): 807 to 5,727 s each on 16 vCPUs (AMD EPYC, Intel Xeon).", "r²SCAN+rVV10 force constants by finite differences in our DFT code, 2 runs (3 to 20 atoms): 40 to 796 s each on 8 vCPUs (AMD EPYC).", "r²SCAN+rVV10 scan of a by-product's bond to the surface in our DFT code, with the learned potential PET-MAD, given Zn for Co, choosing the steps (159 atoms): 1,099 s on 16 vCPUs (AMD EPYC).", "HSE06-D3(BJ) single point of a molecule in our DFT code, with a search for lower electronic states (3 atoms): 11 s on 8 vCPUs (AMD EPYC)."]}